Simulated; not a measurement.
{"formula": "C14H12CoF2O6", "space_group": "P2_1/c", "property": "orbital make-up of the electronic states", "method": {"name": "r²SCAN+rVV10, with Löwdin's projections of the states", "program": "our DFT code", "known_error": "In our tests on 61 crystals, our DFT code and VASP agreed within 0.05 eV on a centre and 1 point on a share nine times in ten, but another choice of orbitals often changes a share by 10 to 60% of itself, and typically moves a centre by 0.1 eV, or by 0.3 for an early metal's d and 0.7 for a metal's p."}, "notes": ["Our DFT code projects the states on free atoms' orbitals, made orthogonal by Löwdin's method, and our own script averages over energy, so counts and shares are approximate.", "A shell's centre is the mean energy of the middle 80% of its filled states, over all its element's atoms, and its marks are the means around their 10% and 90% points. Its count includes its share of the bonds, so a formally empty shell has one too.", "Energies are from the valence-band top, and states are counted down to −12 eV. A shell may have gaps between its marks, so its centre is a mean and needn't be a level. Weight in a distant band can pull a mark far out, and the centre too.", "The shares of the highest filled and the lowest empty state are means over any states that are degenerate with them. Those within 0.3 eV can differ, since a flatter band nearby can outweigh that state.", "The rest of the states lies in shells that aren't named, such as most elements' outer s, or in no orbital, as between the atoms. Most metals' empty p shells aren't projected on, so their neighbours' counts and shares take in part of that weight.", "The remaining notes are on the crystal's structure and ground state.", "Without a U, the gap in r²SCAN+rVV10 of a compound with moments on an open d shell can be several times too narrow.", "r²SCAN+rVV10 can choose the wrong magnetic order, or give one to a crystal that really has none."], "caution": "Some of these results are doubtful; see the notes after them.", "values": {"filled_shells": {"Co 3d": {"electrons_per_atom": 7.2, "centre_eV": -1.86, "lower_mark_eV": -5.2, "upper_mark_eV": -0.1}, "H 1s": {"electrons_per_atom": 0.6, "centre_eV": -7.25, "lower_mark_eV": -10.5, "upper_mark_eV": -4.2}, "C 2p": {"electrons_per_atom": 2.6, "centre_eV": -5.8, "lower_mark_eV": -10.1, "upper_mark_eV": -1.9}, "O 2p": {"electrons_per_atom": 4.8, "centre_eV": -5.1, "lower_mark_eV": -9.0, "upper_mark_eV": -2.2}, "F 2p": {"electrons_per_atom": 5.1, "centre_eV": -6.88, "lower_mark_eV": -9.6, "upper_mark_eV": -4.3}}, "shares_within_0.3_eV_of_the_valence_band_top_percent": {"Co 3d": 90, "O 2p": 6, "C 2p": 2, "the rest": 1}, "shares_within_0.3_eV_of_the_conduction_band_bottom_percent": {"Co 3d": 88, "C 2p": 6, "O 2p": 5, "the rest": 1}, "shares_of_the_highest_filled_state_percent": {"Co 3d": 87, "O 2p": 11, "the rest": 1}, "shares_of_the_lowest_empty_state_percent": {"Co 3d": 85, "C 2p": 10, "O 2p": 3, "the rest": 2}, "other_spins_edge_below_the_valence_band_top_eV": 0.66, "other_spins_edge_above_the_conduction_band_bottom_eV": 0.71, "top_and_bottom_have_opposite_spins": false}, "structure": {"cell": {"a": 14.694, "b": 6.581, "c": 7.099, "beta": 100.21}, "sites": [["Co", "2a", 0, 0, 0], ["H", "4e", 0.0307, 0.1444, 0.401], ["H", "4e", 0.0737, 0.1312, 0.6192], ["H", "4e", 0.2071, 0.1212, 0.9128], ["H", "4e", 0.252, 0.0198, 0.392], ["H", "4e", 0.3717, 0.1694, 0.0774], ["H", "4e", 0.4158, 0.5285, 0.0645], ["C", "4e", 0.1251, 0.7327, 0.2856], ["C", "4e", 0.2208, 0.7022, 0.3894], ["C", "4e", 0.2536, 0.5072, 0.442], ["C", "4e", 0.2789, 0.63, 0.933], ["C", "4e", 0.3441, 0.4793, 0.5339], ["C", "4e", 0.3692, 0.6553, 0.0272], ["C", "4e", 0.3996, 0.6495, 0.5742], ["O", "4e", 0.0662, 0.2216, 0.5081], ["O", "4e", 0.0681, 0.5828, 0.2737], ["O", "4e", 0.1037, 0.5972, 0.7116], ["F", "4e", 0.4874, 0.6241, 0.6666]], "relaxed_in": "r²SCAN+rVV10", "starting_structure": "a measured one from the Crystallography Open Database"}, "ground_state": {"method": "r²SCAN+rVV10", "program": "our DFT code", "energy_above_hull_meV_per_atom": 206, "magnetic_order": "ferromagnetic", "kind_of_order_is_decided_in_this_method": false}, "notes_on_the_results": {"notes": ["What a shell has below the lowest energy that is counted, as in the 2s bands of N, O and F, is left out, so its count can be short. That limit may run through a band here, so the marks and centres of H 1s and C 2p may depend on it.", "The remaining notes are on the crystal's structure and ground state.", "The magnetic order is undecided, since the lowest states are too close to rank with confidence."]}, "run_times": {"this_property": ["Our DFT code, r²SCAN+rVV10 single point with density of states (70 atoms, 48 k-points, 288-point k-mesh for the density of states, spin-polarised): 4.7 min on 16 vCPUs (AMD EPYC)."]}}